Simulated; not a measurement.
{"compound": "Fe(C5H4F)2", "formula": "C10H8F2Fe", "g_per_mol": 222.0, "ligands_with_charges_guessed_from_their_bond_lengths": {"C5H4F": "Fc1cc[cH-]c1, bound by 5 C"}, "crystal": "The start is a measured structure (at 173 K, Inkpen et al., 2015, doi:10.1021/acs.organomet.5b00811; COD 4088028). As it's used here, it's in P2_1/c and is made of molecules, with 4 C10H8F2Fe in a primitive cell.", "method": "Plane-wave PAW DFT in VASP 6.6.1, at 520 eV, without spin–orbit coupling. rev-vdW-DF2 relaxed the crystal, with its cell and in its starting symmetry unless a mode at Γ proved clearly unstable, and the free molecule. r²SCAN-D4, r²SCAN+rVV10 and, in all but the dearest crystals, PBE0-D4 are single points on those structures. The compound is taken to stay this crystal and to evaporate whole: melting, other crystal forms, the loss of a ligand and decomposition weren't calculated, so a value doesn't show that it can be sublimed. Each molecule is in a cube that keeps it over 9 Å from its images, with a dipole correction. The crystal's k-mesh is 3×2×2 for its energies, in a primitive cell of 6.8×10.6×11.3 Å. PBE0's exact exchange is cut off at 7 Å in both phases. No larger or smaller molecule was tried in the vapour. Every method shares rev-vdW-DF2's harmonic vibrations. The crystal has no thermal expansion or disorder, which overstates the entropy of sublimation and the pressure. The gas is ideal, with one conformer and any mirror image. Above its melting point the real pressure is the liquid's, which is lower. The vibrations come from finite differences, of 0.007 Å in the gas and 0.007 Å in the crystal, in a cell of 168 atoms at one k-point, with Phonopy and no dipole–dipole correction. Imaginary modes count as real, and none as under 8 cm⁻¹. By our own approximation, each group that can turn has a weak further spring, so that its entropy tends to a free rotor's and doesn't grow without limit.", "known_errors": ["In a check against measurements, rev-vdW-DF2 met our marks for enthalpies and temperatures, but missed our mark for changes between like compounds. They're mostly halides, carbonyls, cyclopentadienyls and β-diketonates, with no amide or alkoxide. Some vibrations, single points and gases' shapes were redone after its first scores.", "On 69 measured crystals the enthalpy's mean error was 13% in rev-vdW-DF2, 13% in r²SCAN-D4, 19% in r²SCAN+rVV10 and 11% in PBE0-D4, with biases of +8%, +3%, +17% and +3%. Part of that is the measurements', as two of one compound differ by 13% on average, in the 39 that have several. In rev-vdW-DF2 the change between 92 like pairs was off by 14 kJ/mol (81% of its mean size), with the right sign in 40 of the 53 changes of 10 kJ/mol or more.", "On 29, the kelvins at which a measured pressure is reached were off by 8%, 12%, 8% and 12%, in that order of methods, and the pressures by a mean 1.0, 1.6, 1.0 and 1.7 powers of ten. For the 16 metal-organics, hypothetical packings included, log10 of the calculated pressure over the measured one averaged +1.2, +1.9, +0.1 and +2.4, and 9 M(acac)3's entropies of sublimation were 12 to 20% too high, which r²SCAN+rVV10's high enthalpies offset.", "Hypothetical packings were off by 24% in 25 enthalpies and 15% in 6 temperatures, in rev-vdW-DF2. The worst temperature, ZrBr4's, was off by -44%.", "A second DFT program, our DFT code, repeated 44 early crystals' static energies on the same structures. It differed by a mean 1.5% in r²SCAN+rVV10, but was always lower in rev-vdW-DF2: by 4 to 7% for compounds with carbon, and by up to 18% for halides.", "In small crystals, 680 eV (six tested) or finer grids (five) moved the static energies by 0.6% at most. Another 3 Å on the least vacuum and the mesh's least repeat (eleven) moved them by up to 0.3%, or 2% in SbI3. A larger cell for the vibrations moved six crystals' entropies by up to 1.6%, and their lowest optical modes by up to 7%, but in 39 whose first cell had forces of over 0.04 eV/Å it moved the entropy by up to 6%, and in 17 of those a low mode by 10 to 58%. ", "For a random 30 early molecules of over 35 atoms, a longer search of the gas's shapes, from another seed, gained at most 0.6 kJ/mol (0.3% of the static energy). "], "spin": {"net_unpaired_electrons": "0", "about": "No other spin of the crystal's own molecule was calculated."}, "sublimation": [{"change": "Fe(C5H4F)2, crystal → Fe(C5H4F)2, gas", "static_energy_kJ_per_mol": {"rev-vdW-DF2": 89.9, "r²SCAN-D4": 83.6, "r²SCAN+rVV10": 99.1, "PBE0-D4": 76.9, "range": "22.2 kJ/mol, 25% of their mean size"}, "enthalpy_at_298_K_kJ_per_mol": {"rev-vdW-DF2": 84.0, "r²SCAN-D4": 77.7, "r²SCAN+rVV10": 93.2, "PBE0-D4": 71.0, "range": "22.2 kJ/mol, 27% of their mean size"}, "entropy_at_298_K_and_1_bar_J_per_mol_K": 203, "zero_point_change_kJ_per_mol": -3.8}], "vapour_pressure_over_the_crystal": {"°C": [0, 25, 50, 100], "log10_Pa": {"r²SCAN-D4": [0.7, 3.0, 4.7], "r²SCAN+rVV10": [-2.2, -0.7, 2.5], "PBE0-D4": [3.1, 4.1, 5.6]}, "K_at_which_it_is_133_Pa_(1_Torr)": {"rev-vdW-DF2": 326, "r²SCAN-D4": 302, "r²SCAN+rVV10": 362, "PBE0-D4": 276, "range": "86 K, 27% of their mean size"}}, "parts_of_the_first_static_energy_kJ_per_mol": {"parting_the_rigid_molecules_in_rev-vdW-DF2": 93.6, "their_relaxing_in_the_gas_in_rev-vdW-DF2": -3.7, "the_D4_term_of_r²SCAN-D4": 47.4, "the_D4_term_of_PBE0-D4": 81.1}, "in_rev-vdW-DF2": {"mean_bonds_Å": {"measured": {"Fe–C": 2.046}, "relaxed_crystal": {"Fe–C": 2.035}, "gas": {"Fe–C": 2.031}}, "crystal": {"density_g_per_cm3": 1.888, "short_contacts_between_molecules_Å": {"C···H": 2.89, "F···H": 2.58, "C···C": 3.49, "Fe···C": 4.21}, "lowest_optical_modes_at_Γ_cm-1": "37 39 41 47 48 53 54 60 60 64 65 68", "space_group": "P2_1/c", "hall_symbol": "-P 2ybc", "cell_Å_and_degrees": [6.763, 10.643, 11.424, 90.0, 108.24, 90.0], "fractional_sites": "Fe 0.5911 0.2600 0.9342; F 0.2851 0.0533 0.8090; F 0.7847 0.0538 0.8196; C 0.3410 0.3738 0.9183; C 0.3957 0.3053 0.0322; C 0.8289 0.3748 0.9271; C 0.8841 0.3069 0.0414; C 0.2950 0.2856 0.8186; C 0.3844 0.1732 0.0049; C 0.7807 0.2861 0.8278; C 0.8710 0.1747 0.0146; C 0.3222 0.1640 0.8738; C 0.8078 0.1648 0.8835; H 0.3380 0.4755 0.9085; H 0.4416 0.3466 0.1241; H 0.8212 0.4764 0.9168; H 0.9261 0.3487 0.1330; H 0.2496 0.3065 0.7206; H 0.4171 0.0952 0.0698; H 0.7316 0.3065 0.7296; H 0.9016 0.0969 0.0797"}, "gas": {"Fe(C5H4F)2": {"search": "The learned potential OrbMol-v2 relaxed 16 shaken starts, with any groups turned, and no other isomer tried. DFT relaxed the shape that it has in the crystal's start, and the potential's lowest. The second ended lower, by 2.5 kJ/mol. One ring was then turned halfway to its next atom and it was relaxed again, which gained under 0.3 kJ/mol, if anything.", "ligand_atoms_at_bonding_distance": "Fe has 10 C", "dipole_D": 2.54, "symmetry_within_0.3_Å": {"symmetry_number": 2, "is_chiral": true}, "lowest_modes_cm-1": "35 106 128 246 249 333 356 367 415 431 502 504", "structure_Å": "Fe -0.032 0.286 0.181; F -1.716 -2.245 0.037; F 2.040 -0.626 -1.853; C -1.459 1.222 -0.920; C -1.750 1.334 0.482; C 1.457 1.265 1.161; C 1.330 -0.083 1.641; C -1.393 -0.169 -1.264; C -1.868 0.012 1.026; C 1.729 1.222 -0.246; C 1.522 -0.980 0.537; C -1.649 -0.889 -0.059; C 1.767 -0.159 -0.604; H -1.291 2.052 -1.603; H -1.845 2.262 1.040; H 1.346 2.167 1.760; H 1.102 -0.376 2.663; H -1.172 -0.604 -2.235; H -2.074 -0.266 2.056; H 1.872 2.061 -0.921; H 1.472 -2.066 0.548"}}}, "run_times": ["r²SCAN single point on a molecule, to choose its spin, in VASP (21 atoms): 52 s on 16 vCPUs (Intel Xeon).", "rev-vdW-DF2 relaxation of a crystal and its cell in VASP (84 atoms): 1,246 s on 16 vCPUs (AMD EPYC).", "rev-vdW-DF2 force constants of a crystal by finite differences in VASP, 2 runs (168 atoms): 4,071 to 5,516 s each on 16 vCPUs (AMD EPYC).", "phonons and free energies from the force constants, in Phonopy (84 atoms): 6 s on 4 vCPUs (AMD EPYC).", "single points on a crystal, up to r²SCAN+rVV10, in VASP (84 atoms): 328 s on 16 vCPUs (Intel Xeon).", "single points on a crystal, up to PBE0, in VASP (84 atoms): 3,628 s on 32 vCPUs (AMD EPYC).", "rev-vdW-DF2 single point on a molecule in its crystal's shape, in VASP (21 atoms): 107 s on 16 vCPUs (Intel Xeon).", "a search of a molecule's shapes, with the learned potential OrbMol-v2 (21 atoms): 43 s on 8 vCPUs (AMD EPYC).", "rev-vdW-DF2 relaxation of a molecule in VASP, 3 runs (21 atoms): 1,321 to 1,915 s each on 16 vCPUs (AMD EPYC, Intel Xeon).", "rev-vdW-DF2 force constants of a molecule by finite differences in VASP (21 atoms): 1,673 s on 16 vCPUs (AMD EPYC).", "single points on a molecule, up to r²SCAN+rVV10, in VASP (21 atoms): 229 s on 16 vCPUs (AMD EPYC).", "single points on a molecule, up to PBE0, in VASP (21 atoms): 220 s on 16 vCPUs (AMD EPYC)."]}